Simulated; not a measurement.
{"formula": "Hf2Pd2AlSb", "space_group": "I-42d", "property": "point defect", "of": {"defect": "Ge on Sb's site"}, "method": {"name": "r²SCAN supercell at one k-point, searched from several starting structures in PBEsol, corrected for its size, and set against HSE06's band edges", "program": "VASP 6.6.1, with our DFT code for the band edges and the permittivity, and pydefect 0.10.1 for the correction", "known_error": "Twenty-four acceptors' levels were 0.26 eV from measured ones on average, and mostly too deep; formation energies were 0.5 eV off for Schottky and Frenkel pairs, nearly all in halides, and a like calculation of neutral oxygen vacancies was 0.8 eV off."}, "notes": ["Charges from +1 to −1 were calculated, in a supercell of 60 atoms whose images lie 11.7 Å apart. There, at one mean-value k-point, away from Γ, VASP relaxed eight defect structures with PBEsol, and then, with r²SCAN, the best at each charge that the defect held. A relaxation stops, often at its first step in the second functional, once it is predicted to gain under 4 meV more in the first or 8 meV in the second, and that gain is counted. One that runs out of steps may have up to 50 meV left. The size correction (after Kumagai and Oba) uses a static permittivity of 22 to 23 by axis.", "This method can miss carriers that trap themselves on low-spin Co in its oxides, so it may miss one on Pd here, and a shallow level may in truth be deep.", "Only the nearest neighbours are listed, so longer bonds may be left out.", "The remaining notes are on the crystal's structure and ground state.", "In an intermetallic compound, boride, carbide or silicide of a transition metal, the gap in r²SCAN can be too wide as well as too narrow."], "values": {"host_band_gap_eV": 0.69, "stable_charges": [0, -1], "transition_levels": [{"charges": "0/-1", "above_valence_band_eV": 0.05, "below_conduction_band_eV": 0.64, "kind": "shallow acceptor"}], "formation_energy_with_fermi_level_at_valence_band_top_eV": {"0": 1.15, "-1": 1.19}, "formation_energy_with_fermi_level_in_mid_gap_eV": 0.85, "growth_for_these_energies": {"favours_the_defect": "most", "chemical_potentials_from_elements_at_0_K_eV": {"Ge": -1.17, "Sb": -0.76}, "in_equilibrium_with": ["solid HfSb from the Materials Project", "solid PdAl from the Materials Project", "solid Hf₂Ge from the Materials Project", "solid HfPd₃ from the Materials Project"]}}, "structure": {"cell": {"a": 6.245, "c": 12.492}, "sites": [["Hf", "8c", 0, 0, 0.2449], ["Pd", "8d", 0.2425, 0.25, 0.125], ["Al", "4a", 0, 0, 0], ["Sb", "4b", 0, 0, 0.5]], "relaxed_in": "r²SCAN", "starting_structure": "a calculated one from the Open Quantum Materials Database"}, "ground_state": {"method": "r²SCAN", "program": "our DFT code", "energy_above_hull_meV_per_atom": 0, "magnetic_order": "none"}, "notes_on_the_results": {"notes": ["Aligned by the mean electrostatic potential, HSE06's valence-band top lies 0.12 eV below r²SCAN's, and its conduction-band bottom 0.02 eV below r²SCAN's, whose gap is 0.59 eV with the supercell's settings. These values leave out spin–orbit coupling, which narrows the ground state's gap by 0.02 eV. Unless it is said below, a deep level stays put while those edges move, so its depth changes by that edge's shift.", "The level (0/−1) is shallow: no deeper state of its hole was found by a search that began in PBEsol, and a hydrogen-like model with a calculated band mass of 1.7 free-electron masses binds it by roughly 0.047 eV.", "At a charge of −1, it has 4 Pd at 2.70 Å and 6 Hf at 3.06 to 3.13 Å, where Sb had 4 Pd at 2.73 Å and 6 Hf at 3.12 to 3.19 Å."]}, "run_times": {"this_property": ["Our DFT code, r²SCAN single point (12 atoms, 36 k-points): 18 s on 4 vCPUs (Intel Xeon).", "Our DFT code, HSE06 single point with band energies (12 atoms, 75 k-points, bands at 5 k-points): 4.8 min on 16 vCPUs (Intel Xeon).", "Our DFT code, r²SCAN single point with band energies (12 atoms, 75 k-points, bands at 4 k-points): 27 s on 4 vCPUs (Intel Xeon).", "Our DFT code, r²SCAN DFPT Γ-point phonons, permittivity and Born charges with their ground state (12 atoms, 147 k-points, further k-points of its own for the field's response): 4.9 min on 16 vCPUs (Intel Xeon).", "pydefect, finite-size charge corrections, 7 runs: 2 s each on 4 vCPUs (Intel Xeon), summing to 14 s.", "Its runs, timed or not, include those on the perfect crystal, and any on an element, but not those behind its hull of competing phases."]}}